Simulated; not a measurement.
{"property": "adsorption energy", "adsorbate": "H2", "adsorbate_name": "hydrogen", "adsorbate_formula": "H2", "surface": "bare TiN(100)", "series": ["Adsorption of light diatomic gases on bare TiN(100), changing the molecule", "Adsorption of H2 on the metals, nitrides and oxides that meet in selective deposition, changing the surface"], "definition": "The energy of the slab with one adsorbate, less those of the relaxed clean slab and the free adsorbate, so that a negative one means binding. It has no zero-point, thermal or spin–orbit term.", "method": "Plane-wave PAW DFT, with a dipole correction and Gaussian smearing of 0.2 eV, extrapolated to none. r²SCAN+rVV10 relaxed the slabs at a cutoff of 570 eV with a shifted 2×2 mesh, and their energies are single points with a Γ-centred 3×3 mesh. rev-vdW-DF2 and vdW-DF2 each relaxed the lowest structure and its references again, with no search of its own (so a looser form may be lower in it) and with the slab scaled to its own lattice, at 510 eV (570 for vdW-DF2). The free adsorbate is in a box, at Γ with 0.01 eV of smearing. The DFT code's cutoffs are the middle of a smooth edge, and its single points have its search for lower electronic states. The slab's runs have no spin.", "slab": "The slab was cut from the bulk crystal, with 4 atomic layers. The lowest 2 are held at the bulk's places. Its cell has 52 Ti and 52 N, and one adsorbate on one side, which is 0.86 per nm².", "search": "The learned potential PET-MAD with D3 and another learned potential proposed poses from 208 starts and 24 further moves. DFT took a few steps in 4 trials, and went on to relax 2. The search was for the whole molecule, and didn't look for its reactions, whose products may lie much lower. Starts were put in contact, so a barrier may lie between the gas and a structure here.", "known_errors": "Against 5 measured energies of small molecules on RuO₂, IrO₂ and TiN, r²SCAN+rVV10 failed our check. It missed them by 0.47 eV on average (41% of their mean), mostly binding too strongly. The other methods' errors in the energies were 31% in rev-vdW-DF2, 17% in vdW-DF2 and 36% in RPBE. Against the RPA on its own structures, on Cu, Ru, Mo and TiN, r²SCAN+rVV10 bound molecules more strongly by 0.42 eV on average (44%, in 38 cases), and atoms and radicals by 0.45 eV (12%, in 17). rev-vdW-DF2 did so by 21% and 13%. In 70 random cases, two searches that were at least as thorough as this one differed by over 0.05 eV in five (by up to 1.2 eV, or about 50%), and in a sixth only one of them found a minimum with the molecule whole. So a lower structure is missed in a few per cent or more. In 25 cases, 1.3 to 2 times the area moved the energy by 0.02 eV on average (1%), and 0.19 at most. On ten metallic faces two more held layers moved CO's and O's energies by 0.06 eV on average (2%), and by 0.13 at most. ", "adsorption_energy_eV": {"r²SCAN+rVV10": -0.17, "rev-vdW-DF2": -0.12, "vdW-DF2": -0.09}, "agreement": "The 3 functionals agree on the sign. They span 0.08 eV, or 47% of r²SCAN+rVV10's value.", "in_r²SCAN+rVV10": {"geometry": {"about": "A bond here is a distance within 0.4 Å of the sum of two covalent radii, or 0.3 Å with H, and a partial one within about 0.7 Å.", "binding": "Its H is near enough to the surface's Ti for a long or partial bond.", "bonds_to_the_surface": {"adsorbate H to surface Ti (which had 5 N among its neighbours)": {"ang": [2.25], "bond_index_ICOBI": [0.07]}}, "height_of_its_lowest_H_over_the_outermost_N_and_Ti_ang": 2.17, "its_most_changed_bonds_free_and_adsorbed_ang": {"H–H": [[0.741, 0.756]]}, "largest_move_in_the_slab_but_for_H_ang": {"Ti": 0.03}, "shortest_distance_to_its_periodic_images_ang": 10.03}, "parts_of_the_energy_eV": {"straining_the_slab": 0.01, "straining_the_adsorbate": 0.0, "joining_the_two_in_those_shapes": -0.18}, "rVV10's_term_within_the_whole_eV": -0.06, "bader_charges_e": {"net_on_the_adsorbate's_atoms": -0.02, "at_its_closest_bonds_before_and_after": {"adsorbate H": [0.0, -0.01], "surface Ti (which had 5 N among its neighbours)": [1.84, 1.83]}}, "dipole_of_the_free_adsorbate_debye": 0.0, "work_function_clean_and_covered_eV": [2.78, 2.67], "d_band_centre_of_the_clean_site_from_the_fermi_level_eV": {"Ti": 0.83}, "vibrations": {"about": "Harmonic and unscaled. The slab is fixed. Modes against the surface are rough, and those under 100 cm⁻¹ aren't listed.", "free_per_cm": [4434], "adsorbed_per_cm": [4178, 846, 403, 287, 220], "change_of_zero_point_energy_on_adsorption_eV": 0.1}, "structure": {"about": "In Å, from the slab's nearest atom, with z along the outward normal.", "cell_ang": [[10.77, 0.0, 0.0], [0.0, 10.77, 0.0], [0.0, 0.0, 23.0]], "adsorbate": ["H 0.08 -0.37 2.21", "H -0.08 0.36 2.22"], "nearest_atoms_of_the_slab": ["Ti 0.00 0.00 0.00", "N 0.42 -2.08 0.12", "N -0.42 2.08 0.12", "N 2.08 0.42 0.12", "N -2.08 -0.42 0.12", "Ti 2.49 -1.66 -0.03", "Ti -2.49 1.66 -0.03", "Ti -1.66 -2.49 -0.03", "Ti 1.66 2.49 -0.03", "N 0.00 0.00 -2.03"]}}, "as_the_other_functionals_relaxed_it": {"rev-vdW-DF2": {"lattice_longer_by_percent": 0.1, "distance_from_its_H_to_Ti_ang": 2.31}, "vdW-DF2": {"lattice_longer_by_percent": 2.5, "distance_from_its_H_to_Ti_ang": 2.52}}, "orbital_levels_from_the_vacuum_eV": {"about": "An empty level within 1.2 eV of the vacuum is left out.", "r²SCAN+rVV10": {"free_adsorbate": {"highest_filled": -10.78}}}, "runs_below": "They are those on the slab with its adsorbate, and any that ran out of memory. The references' had like inputs, and are left out with their warnings. The first steps were stopped after six on purpose, which the DFT code can call a failure.", "run_times": ["relaxations with a learned potential, and not DFT (106 atoms): 6 s on one shared H100.", "search for poses with the learned potential PET-MAD-S 1.6.0 and D3 (106 atoms): 536 s on 16 vCPUs (AMD EPYC).", "r²SCAN+rVV10 first steps from several poses in the DFT code (106 atoms): 1,021 s on 8 vCPUs (AMD EPYC).", "r²SCAN+rVV10 relaxation (106 atoms): 299 s on 8 vCPUs (AMD EPYC).", "r²SCAN+rVV10 forces at displaced structures, for vibrations, in the DFT code (106 atoms): 615 s on 8 vCPUs (AMD EPYC).", "run in the DFT code that needed more memory: 605 s on 8 vCPUs (AMD EPYC).", "r²SCAN+rVV10 single point (106 atoms): 435 s on 16 vCPUs (AMD EPYC).", "rev-vdW-DF2 relaxation (106 atoms): 101 s on 8 vCPUs (AMD EPYC).", "rev-vdW-DF2 single point (106 atoms): 75 s on 8 vCPUs (AMD EPYC).", "vdW-DF2 relaxation (106 atoms): 149 s on 8 vCPUs (AMD EPYC).", "vdW-DF2 single point (106 atoms): 115 s on 8 vCPUs (AMD EPYC)."]}